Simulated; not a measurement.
{"material": "amorphous GeO₂", "defect": "Zn in place of Ge", "method": "These results are calculated by density functional theory, in the hybrid HSE06 unless a key names another functional. The film is modelled by 6 periodic cells, with no surface, which were chosen from 11 for a low energy and a wide gap. First the learned potential PET-MAD-S 1.6 quenched them from the melt at about 60 K/ps, with springs to keep hot anions from pairing. r²SCAN then aged each by keeping whichever of over 100 local disturbances lowered it, and r²SCAN+rVV10 relaxed it to zero stress. Plain r²SCAN then relaxed its atoms once more. Each site is a random Ge atom of a cell. The film only relaxes about the defect, and isn't melted or annealed with it, so an impurity that was there during growth may be bonded otherwise. Our plane-wave PAW DFT code relaxed each charge at fixed volume and spin, first in r²SCAN (500 eV) from distorted starts and from the neighbouring charges' structures, and then in HSE06 (450 eV) from the best of those, at the k-point (¼, ¼, ¼), with Γ too for the band edges. Spin–orbit coupling and zero-point motion are left out. Charged cells have Kumagai and Oba's correction, and vertical levels that of Gake et al., both in our own code, with the film's dielectric constants from perturbation theory in r²SCAN, at Γ in one to three of its cells. A carrier that is trapped away from the defect gets a point charge of its own, even in a neutral cell. Where such a neutral has one pair and no spin, the defect's point charge is shifted by the dipole of the ions' moves. With a distant carrier the correction is rough, and can be off by more than the error stated below.", "known_error": "In our tests, mostly on vacancies, H and main-group guests in oxides and nitrides, a site's thermodynamic level in HSE06 moved by 0.05 eV in VASP at the same structures (root mean square), by 0.2 in a cell four times as large, and by 0.2 with 60% more starts, which moved a mean of six sites by 0.1. Most hardly moved, and a few by 1 eV or more. Those starts moved HSE06's vertical levels by 0.4 eV, and formation energies in both HSE06 and r²SCAN by 0.2, apart from two sites in Si₃N₄. Where we compared them, HSE06's gaps of such cells lay from about 1.5 eV under measured ones (SiO₂ and AlN) to about 1 over (Nb₂O₅), so whether a level near an edge is in a real film's gap isn't settled.", "check_against_measurements": "In HSE06, eleven vertical levels in amorphous oxides were 0.9 eV from measured absorption, photoemission and detrapping energies (root mean square), which misses our bar of 0.6, though an absorption also has the attraction that these leave out. The error in a change was 1.2 eV, against 2.1 for predicting none. HSE06's thermodynamic levels in two silicate glasses failed against redox potentials in melts: under 80% of pairs were in order, and changes were worse than predicting none. A melt compensates each charge and these cells don't, and the errors follow the defect's charge, by about 1 eV for each unit.", "definitions": "A level is the Fermi level at which two relaxed charges are equal in energy, whatever barrier lies between them. A vertical level keeps the atoms of its first charge, and has no attraction between electron and hole. Each method's edges are its own highest filled and lowest empty levels of the same cell with nothing added. They can be tail states, and they and the film's own traps can lie on the miscoordinated atoms that a fast quench leaves. U is the level at which a charge gains an electron less that at which it loses one. It is given only at sites where every carrier is on or beside the defect, and the spin on the Zn changes in both steps with no bond between anions made or broken, so its mean needn't be the difference of the mean levels. A carrier counts as spread if under about half of it lies in a sphere of 15 atoms' volume. So small a cell can't hold a shallow, hydrogen-like state. A state with no unpaired electron is spin-restricted. Each method has its own state of each charge, which is the lowest that it found before any correction, except that one with a spread carrier has to be 0.7 eV lower to count, and one with a carrier trapped elsewhere 0.5 eV. Charges that weren't tried can be lower, as the film itself can trap further carriers. A bond is any contact within 0.45 Å of the covalent radii's sum that no third atom bridges at over 80°. But two cations, or two anions, that have two N or O neighbours in common count as bonded only if they share a filled orbital near the gap. Formation energies have the Fermi level at the method's own valence edge, and exchange atoms with hcp Zn and Ge. They leave out what the glass itself gained, where undoing the defect shows a gain. If the Zn held all the change, its formal valence would be the charge plus 4.", "charges_tried": ["0", "−1", "−2"], "sites": 6, "levels": [{"charges": "0/−1", "above_valence_edge_in_hse06_ev": {"mean": 3.2, "standard_deviation": 0.38, "sites": 6}, "below_conduction_edge_in_hse06_ev": {"mean": 2.03, "standard_deviation": 0.38, "sites": 6}, "above_valence_edge_by_site_in_hse06_ev": [2.92, 3.6, 3.01, 2.72, 3.66, 3.27], "above_valence_edge_where_all_carriers_are_on_or_beside_the_defect_in_hse06_ev": {"mean": 3.11, "standard_deviation": 0.34, "sites": 5}, "above_valence_edge_in_r2scan_ev": {"mean": 1.99, "standard_deviation": 0.39, "sites": 6}, "notes_on_hse06": ["At 5 of the 6 sites the spin changes on the atoms beside the Zn, and hardly on the Zn itself.", "At 1 of the 6 sites a carrier lies mainly on the film's atoms beyond the defect's first neighbours at charge 0, in a trap that the film has anyway or that the defect made."]}, {"charges": "−1/−2", "above_valence_edge_in_hse06_ev": {"mean": 2.86, "standard_deviation": 0.43, "sites": 6}, "below_conduction_edge_in_hse06_ev": {"mean": 2.36, "standard_deviation": 0.41, "sites": 6}, "above_valence_edge_by_site_in_hse06_ev": [3.44, 2.36, 3.28, 2.51, 2.69, 2.9], "above_valence_edge_in_r2scan_ev": {"mean": 2.07, "standard_deviation": 0.37, "sites": 6}, "notes_on_hse06": ["At all 6 sites the spin changes on the atoms beside the Zn, and hardly on the Zn itself."]}, {"charges": "0/−2", "above_valence_edge_in_hse06_ev": {"mean": 3.03, "standard_deviation": 0.22, "sites": 6}, "below_conduction_edge_in_hse06_ev": {"mean": 2.19, "standard_deviation": 0.2, "sites": 6}, "above_valence_edge_by_site_in_hse06_ev": [3.18, 2.98, 3.15, 2.62, 3.17, 3.09], "above_valence_edge_where_all_carriers_are_on_or_beside_the_defect_in_hse06_ev": {"mean": 3.0, "standard_deviation": 0.23, "sites": 5}, "above_valence_edge_in_r2scan_ev": {"mean": 2.03, "standard_deviation": 0.19, "sites": 6}, "notes_on_hse06": ["At 1 of the 6 sites a carrier lies mainly on the film's atoms beyond the defect's first neighbours at charge 0, in a trap that the film has anyway or that the defect made."]}], "vertical_levels": [{"from_charge": "−1", "to_charge": "0", "above_valence_edge_in_hse06_ev": {"mean": 0.84, "standard_deviation": 0.03, "sites": 3}, "below_conduction_edge_in_hse06_ev": {"mean": 4.44, "standard_deviation": 0.13, "sites": 3}, "above_valence_edge_by_site_in_hse06_ev": [0.87, 0.81, 0.85, null, null, null], "notes_on_hse06": ["At 3 of the 6 sites there is no value, as a carrier lay away from the defect, the orbital nearest the gap wasn't the defect's, the changed state wasn't found on it, or a calculation failed. Any mean leaves such sites out."]}, {"from_charge": "−1", "to_charge": "−2", "above_valence_edge_in_hse06_ev": {"mean": 4.74, "standard_deviation": 0.35, "sites": 6}, "below_conduction_edge_in_hse06_ev": {"mean": 0.49, "standard_deviation": 0.29, "sites": 6}, "above_valence_edge_by_site_in_hse06_ev": [5.11, 5.03, 4.84, 4.24, 4.37, 4.85]}, {"from_charge": "−2", "to_charge": "−1", "above_valence_edge_in_hse06_ev": {"mean": 1.75, "standard_deviation": 0.41, "sites": 5}, "below_conduction_edge_in_hse06_ev": {"mean": 3.46, "standard_deviation": 0.35, "sites": 5}, "above_valence_edge_by_site_in_hse06_ev": [2.23, null, 2.14, 1.44, 1.38, 1.54], "notes_on_hse06": ["At 1 of the 6 sites there is no value, as a carrier lay away from the defect, the orbital nearest the gap wasn't the defect's, the changed state wasn't found on it, or a calculation failed. Any mean leaves such sites out."]}], "states_in_hse06": [{"charge": "0", "sites_by_where_its_carriers_lie": {"on or beside the defect": 5, "some trapped elsewhere in the film": 1}, "sites_where_it_is_the_lowest_of_the_charges_tried_somewhere_in_the_gap": 6, "sites_by_unpaired_electrons": {"0": 6}, "sites_with_a_new_bond_between_anions": {"O–O": 6}, "the_guests_spin_and_bonds_are_of": "the 5 of these sites with no carrier elsewhere", "bonds_of_the_added_Zn": {"O": {"mean_number": 3.0, "mean_length_angstrom": 1.95}}, "formation_energy_in_r2scan_ev": null}, {"charge": "−1", "sites_by_where_its_carriers_lie": {"on or beside the defect": 6}, "sites_where_it_is_the_lowest_of_the_charges_tried_somewhere_in_the_gap": 2, "sites_by_unpaired_electrons": {"1": 6}, "sites_by_element_with_most_spin": {"O": 6}, "spin_on_the_added_Zn_where_the_state_has_unpaired_electrons": {"mean": 0.0, "standard_deviation": 0.01, "sites": 6}, "bonds_of_the_added_Zn": {"O": {"mean_number": 3.8, "mean_length_angstrom": 1.95}}, "formation_energy_in_r2scan_ev": null}, {"charge": "−2", "sites_where_it_is_the_lowest_of_the_charges_tried_somewhere_in_the_gap": 6, "sites_by_unpaired_electrons": {"0": 6}, "bonds_of_the_added_Zn": {"O": {"mean_number": 3.7, "mean_length_angstrom": 1.94}}, "formation_energy_in_r2scan_ev": null}], "film": {"cells": 6, "atoms_in_a_cell": {"Ge": 36, "O": 72}, "atoms_of_all_its_cells_by_number_of_bonds_in_r2scan": {"Ge": {"4": 215, "5": 1}, "O": {"2": 431, "3": 1}}, "density_in_r2scan_rvv10_g_per_cm3": 3.62, "static_dielectric_constant_in_r2scan": 5.36, "electronic_dielectric_constant_in_r2scan": 2.6, "gap_in_hse06_ev": 5.22, "gap_in_r2scan_ev": 3.94, "cells_found_to_trap_one_hole_stably_with_nothing_added_in_hse06": "6 of 6", "level_of_that_hole_above_valence_edge_in_hse06_ev": {"mean": 0.5, "standard_deviation": 0.11, "sites": 6}, "cells_found_to_trap_one_electron_stably_with_nothing_added_in_hse06": "1 of 6"}, "run_times": ["a batch of r²SCAN relaxations in our DFT code, 104 runs (108 atoms): 17 to 1,404 s each on 16 vCPUs (AMD EPYC, Intel Xeon).", "a batch of r²SCAN single points in our DFT code, 6 runs (108 atoms): 11 to 20 s each on 16 vCPUs (AMD EPYC).", "a batch of HSE06 relaxations in our DFT code, 44 runs (108 atoms): 87 to 3,585 s each on 16 vCPUs (AMD EPYC).", "a batch of HSE06 single points in our DFT code, 12 runs (108 atoms): 38 to 7,572 s each on 16 vCPUs (AMD EPYC).", "a further r²SCAN relaxation in our DFT code, 5 runs: 45 to 163 s each on 8 vCPUs (Intel Xeon).", "a further HSE06 relaxation in our DFT code, 5 runs: 249 to 488 s each on 8 vCPUs (Intel Xeon).", "a further HSE06 relaxation in our DFT code: 333 s on 16 vCPUs (Intel Xeon)."]}